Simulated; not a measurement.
{"formula": "YPt6Ga4", "space_group": "P-6m2", "property": "orbital make-up of the electronic states", "method": {"name": "r²SCAN, with Löwdin's projections of the states", "program": "our DFT code", "known_error": "In our tests on 61 crystals, our DFT code and VASP agreed within 0.05 eV on a centre and 1 point on a share nine times in ten, but another choice of orbitals often changes a share by 10 to 60% of itself, and typically moves a centre by 0.1 eV, or by 0.3 for an early metal's d and 0.7 for a metal's p."}, "notes": ["Our DFT code projects the states on free atoms' orbitals, made orthogonal by Löwdin's method, and our own script averages over energy, so counts and shares are approximate.", "A shell's centre is the mean energy of the middle 80% of its filled states, over all its element's atoms, and its marks are the means around their 10% and 90% points. Its count includes its share of the bonds, so a formally empty shell has one too.", "Energies are from the Fermi level, and states are counted down to −12 eV, or −17 for Y 4d, Ga 4s and Ga 4p. A shell may have gaps between its marks, so its centre is a mean and needn't be a level. Weight in a distant band can pull a mark far out, and the centre too.", "Densities of states are of both spins, and are converged to about 5%, except beside narrow peaks and in dips. Those at the Fermi level are averaged over about 0.1 eV, so beside a steep edge they take in its tail.", "The rest of the states lies in shells that aren't named, such as most elements' outer s, or in no orbital, as between the atoms. Most metals' empty p shells aren't projected on, so their neighbours' counts and shares take in part of that weight.", "The d shell of Y is wide enough to take in part of the neighbours' states, so its weight in the filled states and at the Fermi level can be too high.", "These states are calculated without spin–orbit coupling, which would split Pt 5d."], "values": {"filled_shells": {"Y 4d": {"electrons_per_atom": 1.9, "centre_eV": -3.04, "lower_mark_eV": -7.2, "upper_mark_eV": -0.3}, "Pt 5d": {"electrons_per_atom": 9.0, "centre_eV": -3.61, "lower_mark_eV": -5.8, "upper_mark_eV": -1.8}, "Ga 4s": {"electrons_per_atom": 1.2, "centre_eV": -7.48, "lower_mark_eV": -10.0, "upper_mark_eV": -1.8}, "Ga 4p": {"electrons_per_atom": 2.2, "centre_eV": -4.33, "lower_mark_eV": -7.8, "upper_mark_eV": -1.0}}, "states_at_the_fermi_level_per_eV_per_atom": 0.43, "mean_states_per_eV_per_atom_in_ranges_from_the_fermi_level": {"−1.5 to 0 eV": 0.4, "−0.3 to 0 eV": 0.42, "0 to 0.3 eV": 0.41, "0 to 1.5 eV": 0.34}, "shares_at_the_fermi_level_percent": {"Pt 5d": 44, "Ga 4p": 27, "Y 4d": 14, "Ga 4s": 6, "the rest": 10}, "states_at_the_fermi_level_per_eV_per_atom_of_its_element": {"Y 4d": 0.68, "Pt 5d": 0.35, "Ga 4s": 0.066, "Ga 4p": 0.32}}, "structure": {"cell": {"a": 7.323, "c": 3.872}, "sites": [["Y", "1a", 0, 0, 0], ["Pt", "3j", 0.5335, 0.4665, 0], ["Pt", "3k", 0.195, 0.805, 0.5], ["Ga", "1c", "1/3", "2/3", 0], ["Ga", "3k", 0.8032, 0.1968, 0.5]], "relaxed_in": "r²SCAN", "starting_structure": "a calculated one from the Alexandria database"}, "ground_state": {"method": "r²SCAN", "program": "our DFT code", "energy_above_hull_meV_per_atom": 8, "magnetic_order": "none"}, "notes_on_the_results": {"notes": ["Within 1.5 eV of the Fermi level the density of states, per eV and atom and averaged over about 0.1 eV, is highest (0.71) at −1.35 eV. Within 1.5 eV of the Fermi level it is lowest (0.24) at +0.65 eV."]}, "run_times": {"this_property": ["Our DFT code, r²SCAN single point with density of states (11 atoms, 324 k-points, 2,057-point k-mesh for the density of states): 30 s on 16 vCPUs (AMD EPYC)."]}}